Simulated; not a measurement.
{"formula": "C10H8CdN6S2", "space_group": "Cmce", "property": "point defect", "of": {"defect": "Cd vacancy"}, "method": {"name": "r²SCAN+rVV10 supercell at one k-point, searched from several starting structures in PBEsol, corrected for its size, and set against HSE06's band edges", "program": "VASP 6.6.1, with our DFT code for the band edges and the permittivity, and pydefect 0.10.1 for the correction"}, "notes": ["Charges from +4 to −2 were calculated, in a supercell of 108 atoms whose images lie 10.0 Å apart. There, at one mean-value k-point, away from Γ, VASP relaxed 23 defect structures with PBEsol, and then, with r²SCAN+rVV10, the best at each charge that the defect held. A relaxation stops, often at its first step in the second functional, once it is predicted to gain under 4 meV more in the first or 8 meV in the second, and that gain is counted. One that runs out of steps may have up to 50 meV left. The size correction (after Kumagai and Oba) uses a static permittivity of 3.8 to 5.2 by axis.", "Only the nearest neighbours are listed, so longer bonds may be left out.", "The remaining notes are on the crystal's structure and ground state.", "The gap in r²SCAN+rVV10 is typically 20 to 30% too narrow, by our tests."], "caution": "Some of these results are doubtful; see the notes after them.", "values": {"stable_charges": null, "transition_levels": null, "formation_energy_with_fermi_level_at_valence_band_top_eV": null, "formation_energy_with_fermi_level_in_mid_gap_eV": null}, "structure": {"cell": {"a": 9.979, "b": 14.988, "c": 8.576}, "sites": [["Cd", "4a", 0, 0, 0], ["C", "8e", 0.25, 0.0363, 0.25], ["C", "8e", 0.25, 0.2147, 0.25], ["C", "8f", 0, 0.1217, 0.6983], ["C", "16g", 0.1719, 0.1665, 0.1468], ["N", "8f", 0, 0.1167, 0.8363], ["N", "16g", 0.1687, 0.0772, 0.1501], ["H", "8e", 0.25, 0.2868, 0.25], ["H", "8e", 0.25, 0.4639, 0.25], ["H", "16g", 0.1102, 0.1991, 0.0596], ["S", "8f", 0, 0.1307, 0.5114]], "relaxed_in": "r²SCAN+rVV10", "starting_structure": "a measured one from the Crystallography Open Database"}, "ground_state": {"method": "r²SCAN+rVV10", "program": "our DFT code", "energy_above_hull_meV_per_atom": 245, "magnetic_order": "none"}, "notes_on_the_results": {"notes": ["The band edges are HSE06's, by our DFT code, 3.2 eV apart. Aligned by the mean electrostatic potential, HSE06's valence-band top lies 0.41 eV below r²SCAN+rVV10's, and its conduction-band bottom 0.47 eV above r²SCAN+rVV10's, whose gap is 2.28 eV with the supercell's settings. Unless it is said below, a deep level stays put while those edges move, so its depth changes by that edge's shift.", "The defect's levels aren't settled, since at a charge of +2 and +1 a run didn't finish or didn't settle.", "The study goes on without counting those runs of the defect, so none of the numbers below is settled. As the Fermi level rises through the gap, the defect's charge goes from +1 to 0, then −2. (+1/0) lies 0.56 eV above the valence-band top and 2.59 eV below the conduction-band bottom. (0/−2) lies 1.42 eV above the valence-band top and 1.74 eV below the conduction-band bottom. It takes more than one electron at once (negative U), and there the charge −1 lies 0.10 eV higher. But one of the defect's orbitals is on the border between those that move with their band edge and those that don't, which leaves its donor level (between 2.59 and 3.00 eV below the conduction-band bottom) and its acceptor level (between 1.11 and 1.42 eV above the valence-band top) unsettled.", "At a charge of 0, one N atom nearby moves 1.8 Å, and then has 1 C at 1.22 Å and 1 N at 1.35 Å. At a charge of +1, with one unpaired electron and 78% of the atoms' spin on two S and one N, one N atom nearby moves 1.9 Å, and then has 1 C at 1.22 Å and 1 N at 1.35 Å. At a charge of −2, its 6 nearest N (at first 2.24 to 2.41 Å away) move by up to 0.7 Å outwards.", "Formation energy, not settled: 3.54 eV with the Fermi level in mid-gap (3.30 eV at the valence-band top and 0.39 eV at the conduction-band bottom), with a chemical potential, counted from the element at 0 K, of −1.48 eV for Cd, in equilibrium with elemental C, solid CdS from the Materials Project, solid C₃H₆N₆, solid (NH₄)₂S₅ from the Materials Project and solid (NH₄)₂S from OQMD. By these energies the crystal can't form from H₂ and N₂ at 1000 K and 1 bar (−0.71 eV for H and −1.03 eV for N), so, of the growths that its competing phases allow, the one that needs the least of those gases is taken, whether or not it is the best. These energies put the crystal 245 meV per atom above its competing phases of other formulas, so it is taken as level with them, which narrows the chemical potentials' range or fixes them.", "At a charge of 0 the defect can capture an electron from the conduction-band bottom, which frees 1.63 eV. Its luminescence isn't settled, since its level (0/−1) turns on whether one of its orbitals moves with a band edge, which is in doubt, so these numbers are only for information. The atoms then rearrange, by 16.5 amu^½ Å in mass-weighted distance, and give 1.58 eV to phonons, so the emission peaks at 0.05 eV. Of that relaxation, 0.08 eV is the correction for the cell's size, mostly for the ions' polarisation beyond it. The motion and its forces are only those within the cell. An atom moves by 1.5 Å or more, so that distance is too long if a like site lies nearer. By the forces that set off that motion, the phonons' mean energy is 46 meV, and so the Huang–Rhys factor is 35. That makes the band 0.63 eV wide at half its height in the cold, and 0.75 eV at 300 K. The two states' parabolas cross 0.00 eV up, which is the classical barrier to capture without light. Any error in HSE06's gap passes into these energies. This capture is at the level (0/−1), 1.52 eV above the valence-band top and 1.63 eV below the conduction-band bottom. That isn't among the levels above, since the state at a charge of −1 misses being stable by 0.10 eV where it comes nearest. In that state, with one unpaired electron and 69% of the atoms' spin on three S and two N, its 6 nearest N (at first 2.24 to 2.41 Å away) move by up to 0.7 Å outwards.", "At a charge of +4, +3, +2 and +1 at least one starting structure didn't settle, or rearranged the whole cell, and is left out.", "The remaining notes are on the crystal's structure and ground state.", "Its volume ends 6% smaller than in the measured structure from which it began. The calculation leaves out thermal and zero-point expansion."], "on_the_method": {"known_error": "This sort of defect wasn't checked systematically, but donors' levels deeper than 0.1 eV were 0.4 eV from measured ones on average, and anion vacancies' 0.6 eV; formation energies were 0.5 eV off for Schottky and Frenkel pairs, nearly all in halides, and a like calculation of neutral oxygen vacancies was 0.8 eV off."}}, "run_times": {"this_property": ["Our DFT code, r²SCAN single point (54 atoms, 16 k-points): 23 s on 4 vCPUs (AMD EPYC).", "Our DFT code, r²SCAN single point (54 atoms, 72 k-points): 13 s on 16 vCPUs (AMD EPYC).", "Our DFT code, r²SCAN single point with band energies, 3 runs (54 atoms, 16 k-points): from 12 s (bands at 14 k-points) to 21 s (bands at 59 k-points) on 16 vCPUs (AMD EPYC), summing to 50 s.", "Our DFT code, HSE06 single point with band energies (54 atoms, 3×3×3 k-mesh, bands at 4 k-points): 5.0 min on 32 vCPUs (Intel Xeon).", "Our DFT code, r²SCAN single point with band energies (54 atoms, 36 k-points, bands at 4 k-points): 11 s on 16 vCPUs (AMD EPYC).", "Our DFT code, r²SCAN DFPT Γ-point phonons, permittivity and Born charges with their ground state (54 atoms, 36 k-points, further k-points of its own for the field's response): 1.7 min on 16 vCPUs (AMD EPYC).", "pydefect, finite-size charge corrections, 27 runs: 2 to 5 s each on 4 vCPUs, summing to 76 s.", "Its runs, timed or not, include those on the perfect crystal, and any on an element, but not those behind its hull of competing phases."]}}